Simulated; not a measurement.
{"material": "amorphous Ta₅₉Ge₄₁ oxide", "family": "optical oxide films and glasses", "design": {"base": "Ta", "second": "Ge", "second_percent": 41, "third": null, "third_percent": 0, "fourth": null, "fourth_percent": 0}, "nominal_atomic_percent": {"Ge": 12.44, "O": 69.65, "Ta": 17.91}, "method": "One cell of this glass, which learned potentials quenched from the melt and DFT then relaxed. One cell's values scatter about the glass's. Springs kept the hot anions from pairing. So fast a quench leaves more disorder than a real glass has, and the composition may really crystallise or unmix. VASP then calculated the cells in r²SCAN+rVV10 at one k-point, without spin. A cell counts as relaxed if no force is over 0.15 eV/Å. A learned potential proposes how the ions follow a strain or a field, and directions in which it slides are pinned. That can leave one cell's modulus a fifth too high. The moduli are Voigt's averages, an upper bound. Neighbours are counted within 1.32 times the cation's usual distance to its three nearest anions, and their means are over the cations. The mean bond length averages each kind of bond's median. The formation energy is from the elements' crystals and molecules, whose runs had their own cutoff and k-meshes, with no correction. The electrons' responses are plain r²SCAN's. The spectrum is of independent electrons on a finer mesh, with the empty bands raised by HSE06's shift. Tauc's line is fitted where α is 30,000 to 200,000 per cm, and no gap is given where it ends well below the cells' lowest transitions. The index is at 633 nm, from ε∞ in a finite field, with that spectrum's dispersion.", "check_against_measurements": {"summary": "Against measurements on dense films and bulk glasses of oxides and oxynitrides, this method's mean error, and its root-mean-square error in a change, were: density 1% low and 5% (45 cases); Young's modulus 18% low and 21% (29 cases); index 1% high and 3% (34 cases); dielectric constant κ 3% low and 37% (76 cases); Tauc gap 13% low and 23% (31 cases, and 1 with no value). Over amorphous materials of all sorts, they were 1% high and 2% for 50 bond lengths, and 1% high and 13% for 53 coordination numbers. No formation energy or thermal conductivity was compared.", "properties": {"density": {"bar": "met", "least_change_taken_as_resolved": "12%"}, "Young's modulus": {"bar": "missed, with an error in a change of 21% (23% among films), against a bar of 11% and 64% for predicting no change", "least_change_taken_as_resolved": "26%"}, "refractive index": {"bar": "missed, with an error in a change of 4.1% among films, against a bar of 3.5% and 19% for predicting no change", "least_change_taken_as_resolved": "7%"}, "dielectric constant κ": {"bar": "missed, with an error in a change of 37% (45% among films), against a bar of 15% and 90% for predicting no change", "least_change_taken_as_resolved": "57%"}, "Tauc gap": {"bar": "missed, with an error in a change of 23%, against a bar of 9% and 39% for predicting no change", "least_change_taken_as_resolved": "26%"}, "mean bond length": {"bar": "missed, with an error in a change of 2.7% among films, against a bar of 2% and 22% for predicting no change", "least_change_taken_as_resolved": "4%"}, "mean coordination number": {"bar": "missed, with an error in a change of 13% (15% among films), against a bar of 10% and 69% for predicting no change", "least_change_taken_as_resolved": "17%"}}}, "atoms_in_the_cell": {"Ge": 12, "O": 69, "Ta": 18}, "density_g_per_cm3": 6.061, "youngs_modulus_gpa": 71.548, "mean_coordination": 5.0, "mean_bond_length_angstrom": 1.882, "formation_energy_ev_per_atom": -2.542, "bulk_modulus_gpa": 41.705, "shear_modulus_gpa": 29.466, "failures": [], "structure_from_the_learned_potential": {"cubic_cell_side_angstrom": 11.359, "positions_angstrom": {"Ge": [[0.387, 2.278, 2.761], [2.477, 6.326, 2.14], [7.555, 2.507, 2.444], [11.117, 4.671, 4.836], [2.2, 0.479, 6.106], [5.277, 6.158, 0.67], [6.19, 8.888, 10.874], [5.248, 0.953, 5.148], [10.468, 10.043, 8.182], [3.341, 1.03, 2.262], [2.631, 3.407, 5.8], [8.816, 3.767, 11.156]], "O": [[3.821, 6.797, 6.648], [10.896, 7.337, 10.527], [3.926, 1.963, 0.878], [2.803, 6.015, 8.922], [1.524, 5.241, 1.076], [4.592, 9.344, 0.125], [10.265, 4.77, 11.253], [10.734, 6.334, 4.736], [5.839, 5.307, 2.033], [5.82, 5.35, 4.785], [7.461, 9.899, 0.057], [5.573, 3.716, 8.344], [8.129, 3.74, 1.37], [5.627, 6.114, 8.609], [8.065, 3.234, 7.502], [7.535, 5.734, 6.614], [10.541, 10.285, 6.499], [5.884, 2.769, 2.908], [2.678, 11.19, 1.118], [4.385, 0.463, 3.553], [7.561, 4.321, 10.119], [1.398, 10.774, 4.964], [6.473, 7.23, 0.046], [8.583, 8.187, 5.18], [1.896, 9.557, 10.736], [9.815, 10.971, 0.828], [5.763, 7.881, 4.056], [1.519, 7.745, 1.193], [10.444, 6.6, 2.115], [10.051, 3.733, 5.808], [0.308, 6.224, 7.863], [9.333, 0.953, 5.837], [3.276, 9.373, 2.807], [3.173, 2.943, 9.741], [5.904, 10.673, 5.147], [8.912, 10.718, 3.703], [4.599, 5.024, 10.884], [11.039, 1.06, 3.761], [8.199, 6.263, 3.698], [11.16, 2.046, 1.162], [3.545, 9.268, 5.235], [1.481, 7.783, 6.188], [8.844, 8.659, 2.29], [3.908, 0.874, 6.295], [1.468, 4.82, 5.571], [6.29, 8.113, 6.541], [3.557, 0.016, 9.662], [5.99, 8.843, 9.162], [3.475, 8.847, 8.241], [3.329, 4.995, 2.947], [6.568, 1.979, 5.556], [3.034, 4.233, 7.306], [9.299, 2.187, 10.567], [7.692, 0.921, 1.816], [9.357, 8.682, 8.347], [2.029, 7.151, 3.644], [0.562, 9.079, 8.556], [11.156, 9.093, 4.067], [0.097, 3.915, 3.295], [1.079, 1.046, 10.532], [2.111, 2.022, 2.979], [3.996, 3.172, 4.786], [6.284, 9.993, 2.476], [1.503, 2.093, 5.902], [10.292, 11.272, 9.378], [8.49, 2.868, 3.861], [8.924, 5.923, 8.756], [1.71, 11.33, 7.692], [3.865, 7.124, 1.248]], "Ta": [[2.894, 1.354, 10.712], [7.108, 6.869, 5.142], [2.922, 9.116, 0.924], [2.137, 6.137, 7.112], [8.488, 2.53, 5.725], [5.109, 7.764, 7.841], [5.01, 4.372, 3.489], [11.298, 6.166, 0.62], [10.288, 7.1, 8.778], [1.832, 8.729, 4.651], [5.035, 9.553, 3.885], [10.528, 0.865, 11.07], [10.419, 10.935, 4.708], [2.248, 9.978, 8.931], [4.092, 4.527, 9.144], [9.613, 7.594, 3.703], [8.077, 10.365, 1.855], [7.28, 4.737, 8.254]]}}, "structure_relaxed_by_dft": {"cubic_cell_side_angstrom": 11.275, "positions_angstrom": {"Ge": [[0.361, 2.301, 2.688], [2.473, 6.217, 2.143], [7.593, 2.503, 2.478], [11.039, 4.65, 4.801], [2.172, 0.455, 6.064], [5.276, 6.104, 0.651], [6.127, 8.853, 10.776], [5.154, 1.109, 5.129], [10.269, 9.971, 8.083], [3.287, 1.033, 2.238], [2.65, 3.348, 5.736], [8.749, 3.764, 11.09]], "O": [[3.806, 6.732, 6.517], [10.808, 7.308, 10.481], [3.927, 1.907, 0.843], [2.81, 5.991, 8.83], [1.562, 5.138, 1.039], [4.55, 9.289, 0.17], [10.237, 4.708, 11.113], [10.667, 6.319, 4.749], [5.872, 5.251, 2.014], [5.741, 5.323, 4.784], [7.408, 9.877, 11.27], [5.559, 3.659, 8.288], [8.191, 3.761, 1.445], [5.566, 6.068, 8.546], [8.096, 3.217, 7.573], [7.495, 5.688, 6.575], [10.454, 10.095, 6.394], [5.9, 2.685, 2.922], [2.58, 11.095, 1.123], [4.285, 0.466, 3.563], [7.449, 4.391, 10.144], [1.373, 10.704, 4.879], [6.458, 7.198, 0.033], [8.523, 8.155, 5.133], [1.844, 9.427, 10.67], [9.79, 10.839, 0.787], [5.743, 7.869, 4.013], [1.494, 7.646, 1.219], [10.387, 6.485, 2.126], [10.047, 3.713, 5.85], [0.314, 6.172, 7.798], [9.334, 0.93, 5.837], [3.218, 9.299, 2.836], [3.108, 2.906, 9.658], [5.871, 10.724, 5.108], [8.83, 10.605, 3.665], [4.564, 4.957, 10.824], [10.926, 1.061, 3.656], [8.139, 6.198, 3.667], [11.083, 2.072, 1.073], [3.534, 9.266, 5.247], [1.473, 7.758, 6.14], [8.773, 8.565, 2.214], [3.862, 0.862, 6.332], [1.508, 4.774, 5.477], [6.239, 8.088, 6.5], [3.526, 11.244, 9.552], [5.859, 8.812, 9.081], [3.351, 8.754, 8.151], [3.325, 4.874, 2.958], [6.554, 2.027, 5.613], [3.054, 4.188, 7.23], [9.143, 2.173, 10.475], [7.76, 0.945, 1.789], [9.158, 8.619, 8.304], [2.044, 7.033, 3.653], [0.434, 8.977, 8.514], [11.099, 9.006, 3.971], [0.052, 3.931, 3.231], [1.045, 0.929, 10.379], [2.087, 2.082, 2.933], [4.074, 3.002, 4.774], [6.231, 9.977, 2.432], [1.48, 2.073, 5.824], [10.102, 11.249, 9.219], [8.485, 2.884, 3.917], [8.882, 5.883, 8.719], [1.591, 11.229, 7.624], [3.857, 7.045, 1.262]], "Ta": [[2.855, 1.3, 10.611], [7.057, 6.845, 5.106], [2.874, 9.03, 0.945], [2.111, 6.092, 7.023], [8.469, 2.516, 5.781], [5.014, 7.705, 7.753], [5.037, 4.324, 3.449], [11.247, 6.096, 0.614], [10.227, 7.099, 8.72], [1.842, 8.672, 4.578], [5.008, 9.564, 3.9], [10.411, 0.859, 10.939], [10.345, 10.854, 4.648], [2.147, 9.89, 8.871], [4.064, 4.47, 9.065], [9.554, 7.539, 3.652], [8.026, 10.287, 1.807], [7.24, 4.729, 8.239]]}}, "run_times": ["melt and quench on the learned potential PET-MAD-S 1.6 (with VASP's single points, to correct its pressure), 6 runs (99 to 102 atoms): 7,364 to 14,751 s each on 4 vCPUs (AMD EPYC, Intel Xeon).", "r²SCAN+rVV10 relaxation in VASP, 6 runs (99 to 102 atoms): 815 to 3,413 s each on 16 vCPUs (AMD EPYC, Intel Xeon).", "r²SCAN response to a field in VASP, 4 runs (99 to 102 atoms): 3,053 to 3,814 s each on 16 vCPUs (AMD EPYC, Intel Xeon).", "r²SCAN response to a field in VASP (again, by damped steps, as the Born charges had missed their sum rule), 2 runs (99 atoms): 4,432 to 5,029 s each on 16 vCPUs (AMD EPYC).", "r²SCAN+rVV10 force constants in VASP, 4 runs (99 to 102 atoms): 1,344 to 2,083 s each on 16 vCPUs (AMD EPYC, Intel Xeon).", "r²SCAN+rVV10 elastic constants in VASP, 6 runs (99 to 102 atoms): 1,736 to 2,573 s each on 16 vCPUs (AMD EPYC, Intel Xeon).", "HSE06 levels in VASP, 4 runs (99 to 102 atoms): 267 to 414 s each on 16 vCPUs (AMD EPYC).", "r²SCAN optical spectrum in VASP, 4 runs (99 to 102 atoms): 543 to 888 s each on 16 vCPUs (AMD EPYC, Intel Xeon)."]}